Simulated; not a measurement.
{"formula": "Ti2Sb", "space_group": "I4/mmm", "property": "relaxed structure and formation energy", "method": {"name": "r²SCAN", "program": "dft", "known_error": "On compounds other than oxides and halides in our tests, it missed measured formation enthalpies by 0.06 eV per atom and volumes by 1.6% on average. Its competing phases and elements may have used any of our builds. Put on one zero, their energies agreed within 0.13 meV per atom in nine of ten, but about one magnetic run in fifty ended in another state."}, "notes": ["A learned potential took the relaxation's first steps, and DFT finished it. No distortion of lower symmetry was looked for, except any that an order of spins or orbitals brings, so the crystal may be unstable against one.", "The values with spin–orbit coupling rest on a further run, with no atom moved and the spins started along c. All the others leave it out.", "The hull is built from a list of measured and predicted phases of these elements, in the same method. Most of those were relaxed by a learned potential and then loosely by DFT, which in a few left the potential's cell as it was.", "In our tests the cohesive energies of 22 transition metals missed by 0.4 eV per atom on average, and a compound carries its elements' errors in proportion.", "The states at the Fermi level are averaged over about 0.1 eV.", "The formation energy is relative to ω-Ti (lower in r²SCAN than its usual form) and rhombohedral Sb."], "caution": "Some of these results are doubtful; see the notes after them.", "values": {"formation_energy_eV_per_atom": -0.491, "energy_above_hull_meV_per_atom": 60, "cohesive_energy_eV_per_atom": 4.46, "band_gap_eV": 0.0, "states_at_fermi_level_per_eV_per_atom": 0.64, "unenhanced_sommerfeld_coefficient_mJ_per_K2_per_mol_of_atoms": 1.5, "density_g_per_cm3": 6.6, "volume_Å3_per_atom": 18.23, "magnetic_order": "antiferromagnetic", "kind_of_order_is_decided_in_this_method": false, "net_moment_μB_per_formula_unit": 0.0, "formation_energy_with_spin_orbit_eV_per_atom": -0.489, "band_gap_with_spin_orbit_eV": 0.0, "states_at_fermi_level_with_spin_orbit_per_eV_per_atom": 0.64, "dimensions_of_bonding": 3, "is_polar": false, "nearest_neighbours_Å": {"Ti–Sb": 2.88, "Ti–Ti": 2.88}, "neighbours": {"Ti": "5 Ti (1 at 2.88 and 4 at 2.91 Å) and 5 Sb (4 at 2.88 and 1 at 2.94 Å)", "Sb": "10 Ti (8 at 2.88 and 2 at 2.94 Å)"}, "shortest_distances_of_other_pairs_Å": {"Sb–Sb": 3.54}, "lowest_mixture_of_other_formulas": [{"formula": "Ti11Sb5", "space_group": "I422", "share_of_atoms": 0.667, "formation_energy_eV_per_atom": -0.504, "structure_is_by_analogy": true}, {"formula": "Ti5Sb3", "space_group": "Pnma", "share_of_atoms": 0.333, "formation_energy_eV_per_atom": -0.562, "structure_is_from": "the Materials Project"}], "energy_above_that_mixture_meV_per_atom": 32}, "structure": {"cell": {"a": 3.535, "c": 8.753}, "sites": [["Ti", "4e", 0, 0, 0.3355], ["Sb", "2a", 0, 0, 0]], "relaxed_in": "r²SCAN", "before_relaxation": {"source": "a calculated one from the Open Quantum Materials Database", "space_group": "I4/mmm", "cell": {"a": 3.519, "c": 8.802}, "sites": [["Ti", "4e", 0, 0, 0.332], ["Sb", "2a", 0, 0, 0]]}}, "notes_on_the_results": {"notes": ["The crystal lies 60 meV per atom above another structure of this formula, one from our own calculations in space group Cmce. That structure has a formation energy of −0.551 eV per atom and 18.9 Å³ per atom, and is listed with 12 atoms in its primitive cell. On its own mesh of k-points, that structure's gap is zero in r²SCAN (a full calculation may find another magnetic order, and a gap that differs by about 1 eV).", "The magnetic order is undecided, since the lowest states are too close to rank with confidence. DFT often gives a metal weak moments that the real one lacks, so this one's may not be real."]}, "run_times": {"relaxation_and_ground_state": ["The learned potential PET-MAD, first guess at the structure, which DFT may not use (3 atoms): 18 s on 4 vCPUs (Intel Xeon).", "r²SCAN single point, 8 runs: from 5 s (3 atoms, 864 k-points, light settings) to 17 s (6 atoms, 432 k-points, spin-polarised, light settings) on 4 vCPUs (Intel Xeon), summing to 88 s.", "r²SCAN single point, 4 runs (spin-polarised): from 9 s (6 atoms, 512 k-points, light settings) to 14 s (6 atoms, 2,000 k-points) on 16 vCPUs (Intel Xeon), summing to 49 s.", "r²SCAN relaxation (3 atoms, 864 k-points, spin-polarised, 5 steps): 15 s on 4 vCPUs (Intel Xeon).", "r²SCAN relaxation, 2 runs (spin-polarised): 7 s (3 atoms, 4,000 k-points, 5 steps) and 8 s (6 atoms, 384 k-points, 6 steps) on 16 vCPUs.", "r²SCAN single point (3 atoms, 864 k-points, spin-polarised, light settings): 51 s on 4 vCPUs (Intel Xeon).", "r²SCAN single point with band energies (6 atoms, 2,000 k-points, bands at 205 k-points, spin-polarised): 47 s on 16 vCPUs (Intel Xeon).", "r²SCAN single point with density of states (6 atoms, 216 k-points, 1,728-point k-mesh for the density of states, spin-polarised): 24 s on 4 vCPUs (Intel Xeon).", "r²SCAN+SOC single point with density of states (6 atoms, 216 k-points, 1,728-point k-mesh for the density of states): 35 s on 16 vCPUs (Intel Xeon).", "Together these used 52 vCPU-minutes."]}}